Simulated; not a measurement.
{"formula": "Hg2CdSe2S", "space_group": "Cmc2_1", "property": "infrared spectrum", "method": {"name": "r²SCAN+rVV10, from the harmonic vibrations at Γ and the Born charges, with the response to a field in r²SCAN", "program": "dft", "known_error": "In our tests of r²SCAN on 200 measured infrared and Raman lines of 41 crystals, half of the frequencies were within 1.6% and nine in ten within 7%, soft ones worst, but no intensity was compared with a measurement."}, "notes": ["By symmetry, the optical modes are 8A2, seen in Raman spectra alone; and 9A1 + 7B1 + 9B2, seen in both Raman and infrared spectra.", "Only a few kinds of bond are examined in naming a mode's motion, so it may also stretch others.", "The lines are at their harmonic, transverse frequencies. Stability away from Γ wasn't calculated. Intensities are areas, averaged over directions and for a mole of the formula as it's written. A relative one has the largest as 100, and is null where symmetry forbids the line. Brackets give the direction of the field that is absorbed. Only the main shares of the kinetic energy are given."], "caution": "Some of these results are doubtful; see the notes after them.", "structure": {"cell": {"a": 12.823, "b": 7.397, "c": 6.99}, "sites": [["Hg", "8b", 0.1622, 0.1732, 0], ["Cd", "4a", 0, 0.3433, 0.4815], ["Se", "8b", 0.1637, 0.1685, 0.618], ["S", "4a", 0, 0.3398, 0.1191]], "relaxed_in": "r²SCAN+rVV10", "starting_structure": "a calculated one from the Alexandria database"}, "values": {"infrared_active_lines": 25, "strongest_line_cm-1": null}, "ground_state": {"method": "r²SCAN+rVV10", "program": "dft", "energy_above_hull_meV_per_atom": 39, "magnetic_order": "none"}, "notes_on_the_results": {"notes": ["In r²SCAN+rVV10 the gap is only 0.09 eV, under our limit of 0.1 eV, below which the response to a field may not be converged. So the spectrum's numbers are only as calculated, and none but the number of lines counts as a value.", "The second strongest line, at 142 cm⁻¹, is 96% as strong as the strongest, so a small error could make them change places.", "The Born charges, as means over directions and each element's atoms, are 2.81 for Hg, 2.33 for Cd, −2.55 for Se and −2.84 for S.", "The lowest frequency is too near zero to tell whether the crystal would distort, since for such a vibration a real one under 20 cm⁻¹ can't be told from an imaginary one.", "Spin–orbit coupling closes the gap in r²SCAN+rVV10, so these values, which leave it out, may be far off.", "The remaining notes are on the crystal's structure and ground state.", "In r²SCAN+rVV10, a gap as narrow as this crystal's is often half the real one, or less."]}, "run_times": {"this_property": ["r²SCAN+rVV10 finite-difference Γ-point phonons with their ground state (12 atoms, 120 k-points): 4.2 min on 16 vCPUs (AMD EPYC).", "r²SCAN DFPT permittivity and Born charges with their ground state (12 atoms, 120 k-points, 9×9×9 k-mesh for the density and further k-points of its own for the field's response): 5.8 min on 16 vCPUs (AMD EPYC).", "Together these used 2.7 vCPU-hours."]}}